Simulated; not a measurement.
{"material": "amorphous Ge₉As₅In₅Se₈₁", "nominal_atomic_percent": {"As": 5.0, "Ge": 9.0, "In": 5.0, "Se": 81.0}, "how_its_cells_were_made": "A learned potential (a NEP) cooled 6 melts of about 100 atoms (starting temperature 1200 K) at 0.7 K/ps, under 0.3 GPa, and another, PET-MAD, annealed them. VASP, in r²SCAN+rVV10 without spin, then relaxed each glass's atoms and volume at 0 K. The melts were cooled under a load, which was chosen to bring six trial glasses near their measured densities. So fast a quench leaves more disorder than a real glass has, and the composition may really crystallise or unmix.", "cell": "Number 6 of 6. One cell's values scatter about the glass's.", "atoms_in_the_cell": {"As": 5, "Ge": 9, "In": 5, "Se": 81}, "structure": {"method": "A learned potential's quench, last relaxed in r²SCAN+rVV10 by our DFT code.", "cubic_cell_side_angstrom": 14.509, "positions_angstrom": {"As": [[6.01, 12.06, 12.76], [14.47, 11.4, 13.65], [6.49, 3.22, 1.36], [6.72, 12.85, 6.36], [13.57, 7.25, 9.19]], "Ge": [[2.56, 1.77, 8.72], [6.83, 5.13, 10.88], [7.61, 0.81, 3.76], [9.64, 2.87, 5.88], [1.76, 12.63, 2.85], [14.06, 4.31, 8.22], [9.25, 7.66, 11.72], [5.17, 14.05, 10.15], [1.35, 7.89, 14.22]], "In": [[10.44, 6.2, 4.32], [10.04, 10.96, 12.84], [9.55, 8.1, 0.64], [12.53, 8.24, 12.64], [2.77, 13.79, 6.06]], "Se": [[8.12, 12.85, 11.78], [7.64, 2.98, 10.26], [5.55, 5.53, 7.75], [9.61, 2.09, 3.62], [13.33, 8.7, 7.27], [0.22, 2.99, 6.33], [10.59, 6.32, 13.11], [13.94, 2.85, 10.12], [7.81, 8.82, 13.19], [14.39, 6.5, 13.06], [5.36, 7.38, 2.07], [0.05, 13.47, 1.36], [3.63, 12.28, 9.77], [5.15, 11.09, 2.68], [11.53, 0.17, 8.69], [5.85, 9.48, 1.14], [8.89, 5.1, 6.09], [8.33, 6.66, 9.82], [1.09, 6.06, 8.65], [0.77, 9.98, 7.64], [13.8, 2.7, 1.25], [3.12, 1.2, 4.35], [6.26, 7.8, 7.58], [10.57, 8.79, 4.34], [10.44, 1.77, 12.36], [1.54, 14.23, 8.33], [0.73, 12.5, 4.96], [11.66, 13.01, 12.04], [7.87, 13.03, 4.22], [9.83, 13.53, 1.42], [3.08, 8.87, 12.92], [4.91, 1.59, 9.02], [8.87, 9.48, 2.87], [0.72, 2.44, 13.96], [7.39, 13.39, 9.55], [4.05, 4.61, 3.61], [7.74, 10.62, 6.44], [0.27, 9.71, 0.89], [11.29, 12.38, 2.98], [4.12, 3.59, 1.43], [11.47, 13.86, 6.47], [2.8, 10.6, 2.08], [10.75, 9.26, 10.78], [11.69, 12.49, 9.79], [5.34, 8.39, 5.49], [11.61, 9.72, 0.11], [6.7, 5.39, 13.23], [1.72, 2.91, 10.62], [9.53, 10.93, 7.89], [5.02, 14.21, 12.53], [8.52, 11.98, 0.33], [12.08, 4.03, 0.32], [9.93, 3.35, 10.72], [1.27, 13.91, 11.87], [12.64, 4.92, 4.06], [12.86, 14.06, 2.9], [1.85, 9.02, 10.94], [12.06, 5.57, 8.27], [13.22, 6.37, 2.3], [6.21, 4.66, 4.39], [8.93, 5.81, 2.04], [6.64, 0.83, 1.6], [2.26, 6.59, 1.5], [6.55, 3.01, 13.47], [3.11, 7.69, 5.47], [3.61, 14.12, 2.66], [2.12, 12.39, 13.5], [0.69, 7.36, 3.09], [11.53, 11.52, 6.74], [11.7, 2.43, 6.87], [2.53, 3.25, 6.83], [8.08, 1.49, 7.04], [4.69, 5.52, 9.92], [1.86, 9.74, 5.55], [4.57, 11.91, 5.96], [5.16, 10.81, 10.85], [14.09, 0.65, 12.84], [7.28, 6.9, 3.48], [14.33, 10.19, 11.47], [6.24, 1.64, 5.56], [10.17, 2.71, 14.49]]}}, "density": {"method": "The volume that VASP's r²SCAN+rVV10 gave after the learned potential's quench.", "known_error": "It was about 4% under the measured density in 32 chalcogenide glasses and films.", "g_per_cm3": 4.35}, "thermal_conductivity": {"method": "Calculated by the harmonic theory of Allen and Feldman, in r²SCAN+rVV10 without spin, by our plane-wave PAW DFT code. That relaxed the cell's atoms again at its volume, to 0.003 eV/Å, and found its force constants by perturbation theory, at 300 eV and Γ. They were interpolated to 4×4×4 wavevectors. The long-ranged forces of the Born charges are left out in this cell, where the filled and empty levels at that k-point, which may be a defect's, lie within 0.5 eV, and the levels there are smeared by 0.05 eV. A mode's diffusivity sums its couplings to the others by the heat flux, and we gave that sum's delta function a Gaussian's standard deviation of 0.37 meV, which is four spacings of the lower half of the modes. The modes have Bose–Einstein statistics, and the structure is frozen at every temperature. Anharmonicity, the long free paths of sound waves, any electrons' heat and a film's interfaces are left out.", "known_error": "It usually reads low, and it failed its check on changes. For about 35 chalcogenide glasses and films at room temperature, it gave a median of about 0.75 of the measured value, and 0.6 to 1.15 for eight in ten. Most bulk selenides read about 0.7, as did Ge₂Sb₂Te₅, the best-measured film, while one laboratory's films and two Te-rich glasses mostly read high. It followed the changes among bulk Ge–Ga–Se glasses, but among like tellurides it did worse than assuming none. Other temperatures are unchecked, and many such glasses soften or crystallise below 600 K.", "at_300_k_w_per_m_k": 0.13, "along_x_y_and_z_at_300_k_w_per_m_k": [0.132, 0.132, 0.125], "by_temperature_w_per_m_k": {"100 K": 0.12, "150 K": 0.125, "200 K": 0.128, "250 K": 0.129, "300 K": 0.13, "400 K": 0.13, "500 K": 0.131, "600 K": 0.131}}, "run_times": ["r²SCAN+rVV10 relaxation, perturbation theory and Allen–Feldman sums in our DFT code (100 atoms): 986 s on 16 vCPUs (AMD EPYC)."]}